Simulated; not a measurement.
{"formula": "Rb3Cr2Br9", "space_group": "P6_3/mmc", "property": "relaxed structure and formation energy", "method": {"name": "r²SCAN+U+rVV10 (U = 1 eV on Cr)", "program": "dft", "known_error": "On oxides and halides with a U in our tests, it missed measured formation enthalpies by 0.03 eV per atom and volumes by 2% on average. Its competing phases and elements may have used any of our builds. Put on one zero, their energies agreed within 0.13 meV per atom in nine of ten, but about one magnetic run in fifty ended in another state."}, "notes": ["The hull is built from a list of measured and predicted phases of these elements, in the same method. Most of those were relaxed by a learned potential and then loosely by DFT, which in a few left the potential's cell as it was.", "The energies of the metals with a U, and of O₂, F₂ and Cl₂, each have a shift that is fitted to measured formation enthalpies.", "A label such as Rb1 counts that element's sites, in the structure's order.", "The formation energy is relative to bcc Rb, Cr's fitted energy and solid Br₂.", "Its gap is called direct or indirect in the zone of the magnetic cell, which is twice as large as the crystal's primitive cell and folds its bands.", "In our tests on five chlorides and bromides, the gap in r²SCAN with a U was up to 1.5 eV too narrow.", "r²SCAN+U+rVV10 can choose the wrong magnetic order, or give one to a crystal that really has none."], "structure": {"cell": {"a": 7.3, "c": 18.439}, "sites": [["Rb", "2b", 0, 0, 0.25], ["Rb", "4f", "1/3", "2/3", 0.0698], ["Cr", "4f", "1/3", "2/3", 0.6611], ["Br", "6h", 0.5078, 0.0156, 0.25], ["Br", "12k", 0.1709, 0.3418, 0.5888]], "relaxed_in": "r²SCAN+U+rVV10 (U = 1 eV on Cr)", "before_relaxation": {"source": "a guess, made by putting other elements into another crystal's structure, and relaxing or resizing it with learned potentials", "space_group": "P6_3mc", "cell": {"a": 7.45, "c": 18.848}, "sites": [["Rb", "2a", 0, 0, 0], ["Rb", "2b", "1/3", "2/3", 0.1786], ["Rb", "2b", "1/3", "2/3", 0.8078], ["Cr", "2b", "1/3", "2/3", 0.4074], ["Cr", "2b", "1/3", "2/3", 0.5818], ["Br", "6c", 0.1733, 0.8267, 0.3366], ["Br", "6c", 0.1735, 0.8265, 0.6532], ["Br", "6c", 0.4879, 0.5121, 0.4949]]}}, "values": {"formation_energy_eV_per_atom": -1.466, "energy_above_hull_meV_per_atom": 0, "band_gap_eV": 2.02, "gap_is_direct": false, "least_direct_gap_eV": 2.12, "density_g_per_cm3": 4.21, "volume_Å3_per_atom": 30.4, "magnetic_order": "antiferromagnetic", "kind_of_order_is_decided_in_this_method": true, "net_moment_μB_per_formula_unit": 0.0, "dimensions_of_bonding": 3, "is_polar": false, "nearest_neighbours_Å": {"Cr–Br": 2.45, "Rb–Br": 3.57}, "neighbours": {"Rb1": "12 Br (6 at 3.65 and 6 at 3.68 Å) [RbBr₁₂ anticuboctahedron]", "Rb2": "12 Br (3 at 3.57, 6 at 3.67 and 3 at 3.99 Å) [RbBr₁₂ cuboctahedron]", "Cr": "6 Br (3 at 2.45 and 3 at 2.59 Å) [CrBr₆ octahedron, angles 84 to 93°]", "Br1": "2 Cr at 2.59 Å (78° apart) and 4 Rb (2 at 3.65 and 2 at 3.99 Å)", "Br2": "1 Cr at 2.45 Å and 4 Rb (1 at 3.57, 2 at 3.67 and 1 at 3.68 Å)"}, "shortest_distances_of_other_pairs_Å": {"Cr–Cr": 3.28}, "lowest_mixture_of_other_formulas": [{"formula": "Rb3CrBr6", "space_group": "R-3c", "share_of_atoms": 0.714, "formation_energy_eV_per_atom": -1.603, "structure_is_from": "Alexandria"}, {"formula": "CrBr3", "space_group": "R-3", "share_of_atoms": 0.286, "formation_energy_eV_per_atom": -0.996, "structure_is_from": "the Materials Project"}], "energy_above_that_mixture_meV_per_atom": -36}, "notes_on_the_results": {"notes": ["DFT reaches this structure both by itself and after a learned potential has taken the relaxation's first steps. No distortion of lower symmetry was looked for, except any that an order of spins or orbitals brings, so the crystal may be unstable against one.", "The crystal's relaxation began in space group P6_3mc with 28 atoms in the primitive cell, and ended within 0.03 Å of the higher symmetry of space group P6_3/mmc.", "Through its 6 Br, Cr shares a face with 1 Cr. That count leaves out Rb.", "No other structure of this formula was found to lie lower.", "The relaxed crystal is itself among the listed phases, one built by analogy.", "Occupations of the d shells' natural orbitals, out of 1 for each spin, with U = 1 eV on Cr: Cr, majority 0.99 × 3, 0.43, 0.42 and minority 0.26 × 2, 0.08 × 3."]}, "run_times": {"relaxation_and_ground_state": ["The learned potential PET-OMat, first guess at the structure, which DFT may not use (28 atoms): 11 s on 4 vCPUs (AMD EPYC).", "r²SCAN+U+rVV10 single point, 12 runs (spin-polarised): from 13 s (28 atoms, 18 k-points, light settings) to 60 s (56 atoms, 16 k-points, light settings) on 16 vCPUs (Intel Xeon), summing to 6.4 min.", "r²SCAN+U+rVV10 single point (28 atoms, 18 k-points, light settings): 79 s on 4 vCPUs (Intel Xeon).", "r²SCAN+U+rVV10 relaxation, 7 runs (spin-polarised): from 25 s (28 atoms, 50 k-points, 2 steps) to 2.8 min (56 atoms, 36 k-points, 2 steps) on 16 vCPUs (Intel Xeon), summing to 7.5 min.", "r²SCAN+U+rVV10 single point with band energies, 2 runs (56 atoms, 36 k-points, spin-polarised): 3.9 min (bands at 27 k-points) and 4.6 min (bands at 17 k-points) on 16 vCPUs (Intel Xeon).", "Together these used 6.1 vCPU-hours."]}}